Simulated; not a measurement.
{"title": "Diffusion of Li through IrSi, by Si vacancies", "series": ["Guests in IrSi, on the Si site", "Li in silicides, on a non-metal's site"], "method": "Plane-wave PAW DFT in our DFT code, in a neutral periodic cell of the ideal crystal, of fixed size, at 0 K, with no zero-point energy or spin–orbit coupling. The learned potential PET-OMat-S 1.0 proposed starting structures, and gives none of the values. r²SCAN relaxed them with quicker settings: a 2×2×2 k-mesh, a smearing of 0.2 eV, coarser grids, larger cores for a host's late metals, and plane waves that fade out around 390 eV. r²SCAN's energies are single points at those structures, on a 6×6×5 mesh (interpolated from a coarser one) with that cutoff at 570 eV and a search for lower electronic and magnetic states, and are extrapolated from a smearing of 0.1 eV to none. PBEsol, RPBE and optB86b-vdW gave single points on the coarse mesh, with spin only where r²SCAN has moments and with those structures stretched to each one's own lattice, and take r²SCAN's correction for the mesh.", "search": "The potential found 34 forms and tried 116 paths between them. r²SCAN then made 26 relaxations, screened the saddles that could matter by single points, and made 20 climbing-image elastic bands, from bent starts. No saddle's vibrations were calculated. The search allows one vacancy, within 4.9 Å of the guest, and at most one host atom on a wrong site, so it leaves out clusters of vacancies. This is diffusion through the perfect lattice, while in a real film grain boundaries are often much faster.", "definitions": "The migration barrier is the highest saddle of the lowest path found on which the guest can travel without end, over the defect's lowest form. The pair has to travel as a whole, so the vacancy must also get round the guest, or leave it and come back. A binding energy is positive where the two attract. The activation energies are the highest saddle over the lone guest on its site, with and without the cost of making the vacancy, and hold at low temperature while few guests are paired. But where a vacancy costs less than the binding energy, most guests on these sites are paired in equilibrium, so the one with equilibrium vacancies counts from the pair, and equals the migration barrier. Clusters aren't allowed for. A guest that prefers another sort of site has to pay that difference too. A removed host atom goes to a reservoir at either of two limits. Each is where the host meets that pure element (face-centred cubic Ir; diamond-cubic Si) or, if that comes first, where the other element's vacancies cost nothing. Each method has its own limits, which are named as in r²SCAN. These are outer bounds, which ignore antisites, the host's other compounds and any that the guest would form. A relaxation volume is by how much the defect would swell the crystal at a fixed shape (which the bulk modulus also assumes), and directions are on the conventional cell's three axes.", "known_errors": "Against measurements, the main method's activation energies with equilibrium vacancies, taken at a pure element's chemical potential or midway between the two and not at these records' narrower limits, were 51% off on average (2.25 eV, and at worst 101% too high, for Mo in MoSi₂) for 10 cases in TiC, ZrC, NbC, NiAl, MoSi₂, TiSi₂, CoSi₂ and TiN, and 9 were too high. That misses our mark for the values. The other functionals erred alike. The cell's size and the search's limits explain a part. The rest, which wasn't tested, is probably that real samples are off stoichiometry, and diffuse by clusters of defects or along boundaries. So diffusion in a real film may be many decades faster. The barrier wasn't checked apart from the other terms. In tests, a final mesh 1.6 times as dense moved 9 barriers by 0.01 eV on average (0.4% of their size, and 0.03 eV at most), and 21 vacancies' formation energies by 0.03 eV on average (1.4% of their size, and 0.13 eV at most). Cells of twice the size moved 14 barriers by 0.09 eV on average (3.0% of their size, and 0.39 eV at most), and 12 vacancies' formation energies by 0.07 eV on average (2.3% of their size, and 0.29 eV at most). VASP in our DFT code's place moved 7 barriers by 0.01 eV on average (0.3% of their size, and 0.02 eV at most), and 4 vacancies' formation energies by 0.01 eV on average (0.3% of their size, and 0.02 eV at most). The search can miss a lower path or form. Of 53 routes that a test searched again, twice as hard and with other potentials, 4 ended with a saddle or a resting form over 0.1 eV lower, and 2 with one that much higher, by up to 23% of the barrier. Binding energies are less sure in proportion. The denser mesh moved 7 of them by 0.03 eV on average (9% of their size, and 0.06 eV at most), and the larger cells moved 10 by 0.04 eV (10%, and 0.14 eV at most).", "host": {"name": "IrSi", "structure": "MnP type", "space_group": "Pnma (62)", "r²SCAN lattice constants, Å": [5.54, 3.259, 6.265], "r²SCAN bulk modulus, GPa": 242, "supercell": "96 sites, at least 11.61 Å from their images", "formation energy, eV per atom": {"r²SCAN": -0.73, "PBEsol": -0.73, "RPBE": -0.66, "optB86b-vdW": -0.65}, "r²SCAN mean Bader charges, e": {"Ir": -1.32, "Si": 1.32}, "r²SCAN chemical potentials, in eV from the pure elements'": {"Ir-rich": {"Ir": 0.0, "Si": -1.46}, "Si-rich": {"Ir": -1.46, "Si": 0.0}}}, "values": {"migration barrier, eV": {"r²SCAN": 0.83, "PBEsol": 0.81, "RPBE": 0.78, "optB86b-vdW": 0.78}, "vacancy's formation energy, eV": {"against pure Si": {"PBEsol": 3.62, "RPBE": 3.24, "optB86b-vdW": 3.47}, "Ir-rich": {"PBEsol": 2.17, "RPBE": 1.91, "optB86b-vdW": 2.17}, "Si-rich": {"PBEsol": 3.62, "RPBE": 3.24, "optB86b-vdW": 3.47}}, "activation energy with equilibrium vacancies, eV": {"Ir-rich": {"PBEsol": 2.89, "RPBE": 2.47, "optB86b-vdW": 2.78}, "Si-rich": {"r²SCAN": 4.16, "PBEsol": 4.34, "RPBE": 3.79, "optB86b-vdW": 4.08}}, "binding energy of the lowest pair, eV": {"r²SCAN": 0.2, "PBEsol": 0.1, "RPBE": 0.22, "optB86b-vdW": 0.17}, "activation energy at a fixed concentration of vacancies, eV": {"r²SCAN": 0.64, "PBEsol": 0.72, "RPBE": 0.56, "optB86b-vdW": 0.61}, "r²SCAN binding energy of a pair 4.87 Å apart, partly with the quicker settings, eV": 0.01, "the path's highest hop that moves the guest": {"in which": "the guest moves 2.16 Å", "its top over the lowest pair, eV": {"r²SCAN": 0.17, "PBEsol": 0.18, "RPBE": 0.15, "optB86b-vdW": 0.16}}, "directions": "That barrier is for travel along [0 1 0] or any equivalent. A vacancy that goes further than 4.9 Å from the guest wasn't tried, and might open more directions at that barrier.", "migration barrier in all three dimensions (an upper bound), eV": {"r²SCAN": 1.64, "PBEsol": 1.61, "RPBE": 1.54, "optB86b-vdW": 1.52}}, "rates": {"about": "Each is log₁₀ of a rate in s⁻¹, as ν exp(−E/kT) with that functional's energy. ν is 7.4 THz, the frequency in a sine-shaped well of the limiting hop's r²SCAN height, length and mass. That leaves out the entropy and the number of equivalent hops, which can add two or more decades, and an error of 0.1 eV is 0.75 decades at 400 °C.", "one pair's passages over the highest saddle": {"100 °C": {"r²SCAN": 1.6, "PBEsol": 1.9, "RPBE": 2.4, "optB86b-vdW": 2.3}, "400 °C": {"r²SCAN": 6.6, "PBEsol": 6.8, "RPBE": 7.1, "optB86b-vdW": 7.0}, "800 °C": {"r²SCAN": 9.0, "PBEsol": 9.0, "RPBE": 9.2, "optB86b-vdW": 9.2}}}, "the lowest form, in r²SCAN": {"form": "The guest is on a site of Si, 0.3 Å from its centre. Empty site: Si (2.4 Å from the guest).", "guest's nearest atoms' distances, Å": {"Ir": [2.53, 2.54, 2.57, 2.62, 2.64, 2.92], "Si": [2.59, 2.81]}, "guest's Bader charge, e": 0.85, "guest's Bader volume, Å³": 3.1, "guest's moment, μB": 0.0, "relaxation volume, Å³": -3.5, "atoms around the guest (x y z from it, Å)": "Ir -0.91 -1.49 1.82; Ir -0.85 0.36 -2.37; Ir 1.95 0.29 -1.64; Si -1.83 1.72 -0.64; Ir -0.93 1.84 1.61; Ir 1.87 -1.50 1.10; Si 0.05 -2.81 0.07; Ir 1.88 1.97 1.03; Si 0.81 -1.31 -3.04; Si 0.13 3.41 0.11"}, "the highest saddle, in r²SCAN": {"on a hop in which": "an atom of Si moves 1.59 Å", "that atom's nearest atoms' distances, Å": {"Ir": [2.34, 2.36, 2.37, 2.43], "Li": [2.35], "Si": [2.95]}, "guest's nearest atoms' distances, Å": {"Si": [2.35, 2.95], "Ir": [2.43, 2.49, 2.54, 2.6, 2.62, 2.72]}, "guest's Bader charge, e": 0.83, "guest's Bader volume, Å³": 2.8, "guest's moment, μB": 0.0, "relaxation volume, Å³": -2.1, "atoms around the guest (x y z from it, Å)": "Si -2.20 0.70 -0.40; Ir 1.63 0.12 -1.80; Ir 1.54 -1.71 0.94; Ir -1.27 -1.53 1.58; Ir 1.55 1.88 0.91; Ir -1.27 1.72 1.52; Ir -1.21 0.13 -2.44; Si -0.30 -2.93 -0.12; Si -0.27 3.18 -0.11; Si 2.47 0.09 2.25"}, "path": {"about": "Energies here are r²SCAN's with the quicker settings, over form A, which is the lowest with the final ones. These hops can be repeated without end, and each round advances the guest by 1.63 Å along [0 1 0] on average.", "forms": {"A": {"energy, eV": 0.0, "form": "The guest is on a site of Si, 0.3 Å from its centre. Empty site: Si (2.4 Å from the guest)."}, "B": {"energy, eV": 0.56, "form": "The guest is on a site of Si, 0.3 Å from its centre. Empty or shared sites: Si (2.9 Å from the guest), Si (2.9 Å from the guest). An atom of Si lies off the sites, 2.31 Å from the guest."}}, "hops": [{"from": "A", "to": "B", "in which": "an atom of Si moves 1.59 Å", "top, eV": 0.81}, {"from": "B", "to": "A", "in which": "an atom of Si moves 1.59 Å", "top, eV": 0.81}, {"from": "A", "to": "A", "in which": "the guest moves 2.16 Å", "top, eV": 0.18}]}, "run_times": ["r²SCAN relaxation of the perfect supercell, in our DFT code (96 atoms): 40 s on 16 vCPUs (AMD EPYC).", "r²SCAN single points at the full cutoff, on the fine mesh with a search for lower electronic states, and on the coarse mesh, in our DFT code, 9 runs (95 to 96 atoms): 31 to 62 s each on one H100.", "single points in PBEsol, RPBE, optB86b-vdW, in our DFT code, 4 runs (95 to 96 atoms): 10 to 28 s each on one H100.", "relaxations of a reference crystal or molecule in each functional, in our DFT code, 8 runs (1 to 8 atoms): 8 to 105 s each on 8 vCPUs (AMD EPYC).", "a search for forms and paths with the learned potential PET-OMat-S 1.0, which only proposes structures (95 atoms): 1,659 s on 8 vCPUs (Intel Xeon).", "a stretch of the search for the lowest path, which is many r²SCAN relaxations and elastic bands, in our DFT code (95 atoms): 321 s on one H100.", "a search for single sites' forms with the learned potential PET-OMat-S 1.0, which only proposes structures, 2 runs (95 to 96 atoms): 71 to 325 s each on 4 vCPUs (AMD EPYC).", "r²SCAN relaxations of one site, in our DFT code, 2 runs (95 to 96 atoms): 50 to 155 s each on 8 vCPUs (AMD EPYC, AMD EPYC 9755)."]}